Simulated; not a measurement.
{"formula": "CuAuGa2O4", "space_group": "P-6m2", "property": "surface energy and band edges", "of": {"face": "(1 0 -1 2)", "terminations": ["half a plane of O, with CuO at 0.72 Å beneath it as cut", "half a plane of O, with AuO at 0.87 Å beneath it as cut"]}, "method": {"name": "r²SCAN on a slab, with HSE06 for the band edges that are marked so", "program": "dft", "known_error": "In our tests on ten faces, ionisation energies were on average 0.4 eV off in HSE06 and 0.8 in r²SCAN, and up to 1.1 and 1.7 too low (MgO), and seven faces' affinities 0.3 and 0.4 eV off on average, and up to 0.9 and 1.2; the surface energy is untested."}, "notes": ["The band edges are the crystal's own, and leave out the face's states in the gap, which either side may hold.", "The cut leaves half of one plane on each side, and a face that ends in a whole plane can have very different values.", "The cut breaks 12.9 Ga–O (1.99 Å), 1.3 Au–O (2.10 Å) and 1.3 Cu–O (1.85 Å) bonds per nm², besides 5.2 Au–Au (2.99 Å) contacts, for the two new faces together.", "The slab's two sides differ, so its energy and stress are their means, and any pair of numbers is in the order of the terminations.", "The slab is bare and stoichiometric. A learned potential (PET-OMat) chose its cut and starting positions, from which r²SCAN relaxed it, with its middle held. A reconstruction may have been missed.", "The values leave out spin–orbit coupling.", "The remaining notes are on the crystal's structure and ground state.", "r²SCAN binds monovalent Cu in oxides too weakly against divalent Cu and the metal, by about 0.1 eV for each Cu atom in our test against measurement. So it makes Cu₂O unstable against CuO and Cu, though the real one is stable.", "r²SCAN puts Cu's and Ag's filled d levels too high, so such a compound's gap is typically 0.8 to 1.5 eV too narrow, and can close."], "caution": "Some of these results are doubtful; see the notes after them.", "values": {"mean_surface_energy_J_per_m2": 1.4, "ionisation_energy_eV": [5.42, 5.83], "electron_affinity_eV": [4.74, 5.15], "ionisation_energy_hse06_eV": [5.82, 6.22], "electron_affinity_hse06_eV": [4.34, 4.73], "empty_surface_states_below_conduction_bottom_eV": 0.21, "mean_tensile_surface_stress_averaged_over_directions_N_per_m": 1.0, "outer_atoms_move_out_from_slab_middle_A": [{"O": {"least": -0.18, "greatest": -0.04}}, {"O": {"least": -0.03, "greatest": 0.08}}]}, "structure": {"cell": {"a": 2.986, "c": 11.879}, "sites": [["Cu", "1a", 0, 0, 0], ["Au", "1d", "1/3", "2/3", 0.5], ["Ga", "2i", "2/3", "1/3", 0.2402], ["O", "2g", 0, 0, 0.1556], ["O", "2h", "1/3", "2/3", 0.3236]], "relaxed_in": "r²SCAN", "starting_structure": "a calculated one from the Open Quantum Materials Database", "slab": {"atoms": 128, "thickness_A": 19.0, "surface_cell": {"a": 5.97, "b": 12.96, "gamma": 90.0}}}, "ground_state": {"method": "r²SCAN", "program": "dft", "energy_above_hull_meV_per_atom": 77, "magnetic_order": "none"}, "notes_on_the_results": {"notes": ["Relaxing forms new Cu–O bonds of 1.97 Å in place of severed ones.", "It moves O atoms by up to 1.0 Å, so the values are of a face that has rearranged, and may no longer end as it was cut.", "Another cut of this face, which the learned potential puts about as low or lower, wasn't calculated to the end or failed a check."]}, "run_times": {"this_property": ["The learned potential PET-OMat, first guess at the structure, which DFT may not use (8 atoms): 10 s on 4 vCPUs (AMD EPYC).", "The learned potential PET-OMat, screening and relaxations of candidate slabs, 5 runs (at most 128 atoms): from 72 s (1 face) to 5.0 min (13 faces) on 16 vCPUs, summing to 12 min.", "r²SCAN single point, 18 runs: from 24 s (48 atoms, 30 k-points, cell with vacuum) to 8.9 min (128 atoms, 50 k-points, cell with vacuum) on 16 vCPUs, summing to 52 min.", "r²SCAN single point, 12 runs: from 26 s (8 atoms, 414 k-points) to 5.8 min (8 atoms, 2,907 k-points) on 4 vCPUs (Intel Xeon), summing to 23 min.", "r²SCAN relaxation in a fixed cell, 6 runs (cell with vacuum): from 18 s (32 atoms, 16 k-points, 4 steps) to 5.5 min (128 atoms, 8 k-points, 6 steps) on 16 vCPUs, summing to 8.8 min.", "r²SCAN single point with band energies, 3 runs (cell with vacuum): from 32 s (48 atoms, 30 k-points, bands at 27 k-points) to 15 min (128 atoms, 15 k-points, bands at 22 k-points) on 16 vCPUs, summing to 20 min.", "r²SCAN single point with band energies, 2 runs (8 atoms, bands at 1 k-point): 9 s (243 k-points) and 10 s (300 k-points) on 4 vCPUs (Intel Xeon).", "HSE06 single point with band energies (8 atoms, 243 k-points, bands at 2 k-points): 44 s on 16 vCPUs (Intel Xeon).", "HSE06 single point, 3 runs (cell with vacuum): from 58 s (32 atoms, 12 k-points) to 5.8 min (80 atoms, 6 k-points) on 16 vCPUs, summing to 11 min.", "Together these used 30 vCPU-hours.", "These runs were for 6 cuts of its faces together."]}}